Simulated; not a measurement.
{"formula": "Ba2SrBi2", "space_group": "P-3m1", "property": "orbital make-up of the electronic states", "method": {"name": "r²SCAN+rVV10, with Löwdin's projections of the states", "program": "our DFT code", "known_error": "In our tests on 61 crystals, our DFT code and VASP agreed within 0.05 eV on a centre and 1 point on a share nine times in ten, but another choice of orbitals often changes a share by 10 to 60% of itself, and typically moves a centre by 0.1 eV, or by 0.3 for an early metal's d and 0.7 for a metal's p."}, "notes": ["Our DFT code projects the states on free atoms' orbitals, made orthogonal by Löwdin's method, and our own script averages over energy, so counts and shares are approximate.", "A shell's centre is the mean energy of the middle 80% of its filled states, over all its element's atoms, and its marks are the means around their 10% and 90% points. Its count includes its share of the bonds, so a formally empty shell has one too.", "Energies are from the valence-band top, and states are counted down to −17 eV. A shell may have gaps between its marks, so its centre is a mean and needn't be a level. Weight in a distant band can pull a mark far out, and the centre too.", "The shares of the highest filled and the lowest empty state are means over any states that are degenerate with them. Those within 0.3 eV can differ, since a flatter band nearby can outweigh that state.", "The rest of the states lies in shells that aren't named, such as most elements' outer s, or in no orbital, as between the atoms. Most metals' empty p shells aren't projected on, so their neighbours' counts and shares take in part of that weight.", "The empty d shells of Ba and Sr are projected on for the shares, and not for the counts.", "The d shells of Ba and Sr are wide enough to take in part of the neighbours' states, so their weight in the filled states can be too high.", "These states are calculated without spin–orbit coupling, which would split Ba 5p and Bi 6p, and could mix or swap the make-up of the band edges.", "The remaining notes are on the crystal's structure and ground state.", "The ground state's two gaps alone don't show whether spin–orbit coupling has inverted the bands.", "Without spin–orbit coupling, the gap in r²SCAN+rVV10 of a compound of Pb, Bi or Po can be far wider than the real one, as it is in PbTe and Bi₂Te₃.", "With spin–orbit coupling a gap in r²SCAN+rVV10 is usually too narrow, unless the bands are inverted, so it needn't be nearer the real one than the gap without."], "caution": "The crystal's structure or ground state is in some doubt; see the notes after the results.", "values": {"filled_shells": {"Ba 5p": {"electrons_per_atom": 6.0, "centre_eV": -13.91, "lower_mark_eV": -14.1, "upper_mark_eV": -13.7}, "Bi 6s": {"electrons_per_atom": 1.8, "centre_eV": -9.86, "lower_mark_eV": -10.4, "upper_mark_eV": -9.8}, "Bi 6p": {"electrons_per_atom": 4.9, "centre_eV": -1.38, "lower_mark_eV": -2.3, "upper_mark_eV": -0.7}}, "shares_within_0.3_eV_of_the_valence_band_top_percent": {"Bi 6p": 72, "Ba 5d": 18, "Sr 4d": 3, "Bi 6s": 2, "the rest": 5}, "shares_within_0.3_eV_of_the_conduction_band_bottom_percent": {"Ba 5d": 60, "Sr 4d": 24, "Bi 6p": 5, "Bi 6s": 2, "the rest": 9}, "shares_of_the_highest_filled_state_percent": {"Bi 6p": 82, "Ba 5d": 10, "Bi 6s": 4, "the rest": 4}, "shares_of_the_lowest_empty_state_percent": {"Ba 5d": 69, "Sr 4d": 27, "the rest": 4}}, "structure": {"cell": {"a": 5.858, "c": 7.435}, "sites": [["Ba", "2d", "1/3", "2/3", 0.3042], ["Sr", "1a", 0, 0, 0], ["Bi", "2d", "1/3", "2/3", 0.796]], "relaxed_in": "r²SCAN+rVV10", "starting_structure": "a guess, made by putting other elements into another crystal's structure, and relaxing or resizing it with learned potentials"}, "ground_state": {"method": "r²SCAN+rVV10", "program": "our DFT code", "energy_above_hull_meV_per_atom": 49, "magnetic_order": "none"}, "notes_on_the_results": {"notes": ["The highest energy at which Ba 5p holds most of the states is −13.78 eV, and the next band begins 3.45 eV above that.", "The remaining notes are on the crystal's structure and ground state.", "Another structure of this formula, one from Alexandria in space group Cmc2_1, lies 14 meV per atom below the crystal."]}, "run_times": {"this_property": ["Our DFT code, r²SCAN+rVV10 single point with density of states, 2 runs (5 atoms, 144 k-points, 968-point k-mesh for the density of states): 11 to 12 s each on 16 vCPUs (AMD EPYC).", "Of these, the runs added for the analysis of the shells (methods run: r²SCAN+rVV10) used 2.9 vCPU-minutes.", "Of these, the runs added for the analysis of the band edges (methods run: r²SCAN+rVV10) used 3.2 vCPU-minutes.", "A calculation may also rest on runs that weren't added for it."]}}